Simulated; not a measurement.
{"formula": "MgZnS2", "space_group": "Pmc2_1", "property": "second-order optical susceptibility", "method": {"name": "r²SCAN perturbation theory to third order, for the electrons at low frequency with the ions held", "program": "The DFT code, with our own scripts for the figures over directions", "known_error": "In our tests on 17 crystals with gaps over 1.5 eV in r²SCAN, a main entry was typically 15% from the one measured with infrared light and at worst 3 times it, in NaNO₂, and small entries were far rougher."}, "notes": ["The response has local fields but no excitons, and keeps r²SCAN's own gap, which is about 3.3 eV on its k-mesh, though a mesh can miss the band edges.", "d is half of χ⁽²⁾, in Voigt's notation with x, y and z along a, b and c. Symmetry, and Kleinman's at low frequency, gives the entries that aren't listed, and all change sign in the inverted crystal.", "A powder's d is Kurtz and Perry's root mean square over orientations, which ignores phase matching. The largest d is a size, without its sign.", "Miller's ratio is the powder's d over the cube of the mean linear susceptibility.", "The remaining notes are on the crystal's structure and ground state.", "The gap in r²SCAN is typically 20 to 30% too narrow, by our tests."], "values": {"powder_d_pm_per_V": 1.94, "largest_d_with_pump_and_harmonic_polarised_alike_pm_per_V": 3.56, "light_polarised_for_that_d": "along c", "d_pm_per_V": {"d33": 3.56, "d32": -1.89, "d31": -1.64}, "refractive_indices_for_light_polarised": {"along a": 2.13, "along b": 2.101, "along c": 2.132}, "miller_ratio_pm_per_V": 0.045}, "structure": {"cell": {"a": 3.906, "b": 6.795, "c": 6.368}, "sites": [["Mg", "2a", 0, 0.1708, 0], ["Zn", "2b", 0.5, 0.336, 0.5], ["S", "2a", 0, 0.1737, 0.3853], ["S", "2b", 0.5, 0.3434, 0.8679]], "relaxed_in": "r²SCAN", "starting_structure": "a calculated one from the Alexandria database"}, "ground_state": {"method": "r²SCAN", "program": "dft", "energy_above_hull_meV_per_atom": 26, "magnetic_order": "none"}, "run_times": {"this_property": ["r²SCAN DFPT Raman tensors and χ⁽²⁾ with their ground state (8 atoms, 36 k-points, 112-point k-mesh for the density and further k-points of its own for the field's response): 90 s on 16 vCPUs (AMD EPYC)."]}}